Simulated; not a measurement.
{"formula": "RbGe3As3", "space_group": "Pnma", "property": "point defect", "of": {"defect": "Ge vacancy", "site": ["Ge", "4c", 0.4117, 0.25, 0.7446]}, "method": {"name": "r²SCAN+rVV10 supercell at one k-point, searched from several starting structures in PBEsol, corrected for its size, and set against HSE06's band edges", "program": "VASP 6.6.1, with our DFT code for the band edges and the permittivity, and pydefect 0.10.1 for the correction"}, "notes": ["Charges from +2 to −2 were calculated, in a supercell of 84 atoms whose images lie 10.0 Å apart. There, at one mean-value k-point, away from Γ, VASP relaxed 19 defect structures with PBEsol, and then, with r²SCAN+rVV10, the best at each charge that the defect held. A relaxation stops, often at its first step in the second functional, once it is predicted to gain under 4 meV more in the first or 8 meV in the second, and that gain is counted. One that runs out of steps may have up to 50 meV left. The size correction (after Kumagai and Oba) uses a static permittivity of 9.3 to 14.5 by axis. Of three sites it is on the one that is lowest at a charge of 0, by 0.19 and 0.52 eV in PBEsol. Its other charges were started only there, and on another site its levels may differ."], "caution": "Some of these results are doubtful; see the notes after them.", "structure": {"cell": {"a": 9.999, "b": 3.823, "c": 19.118}, "sites": [["Rb", "4c", 0.2265, 0.25, 0.0424], ["Ge", "4c", 0.0181, 0.25, 0.6336], ["Ge", "4c", 0.311, 0.25, 0.342], ["Ge", "4c", 0.4117, 0.25, 0.7446], ["As", "4c", 0.0409, 0.25, 0.8663], ["As", "4c", 0.1156, 0.25, 0.4164], ["As", "4c", 0.2406, 0.25, 0.2209]], "relaxed_in": "r²SCAN+rVV10", "starting_structure": "a calculated one from the Materials Project"}, "values": {"host_band_gap_eV": 1.22, "stable_charges": [1, 0, -1, -2], "further_charges_may_be_stable": true, "transition_levels": [{"charges": "+1/0", "above_valence_band_eV": 0.16, "below_conduction_band_eV": 1.06}, {"charges": "0/-1", "above_valence_band_eV": 0.63, "below_conduction_band_eV": 0.59}, {"charges": "-1/-2", "above_valence_band_eV": 0.77, "below_conduction_band_eV": 0.46}], "formation_energy_with_fermi_level_at_valence_band_top_eV": {"+1": 1.49, "0": 1.65, "-1": 2.28, "-2": 3.05}, "formation_energy_with_fermi_level_in_mid_gap_eV": 1.65, "growth_for_these_energies": {"favours_the_defect": "most", "chemical_potentials_from_elements_at_0_K_eV": {"Ge": -0.08}, "in_equilibrium_with": ["solid GeAs₂ from the Materials Project", "solid Rb₃As₇ from the Materials Project"]}, "opposite_growth": {"chemical_potentials_from_elements_at_0_K_eV": {"Ge": 0.0}, "in_equilibrium_with": ["elemental Ge"], "adds_to_formation_energy_eV": 0.08}, "unpaired_electrons": {"+1": 1, "0": 0, "-1": 1, "-2": 0}, "capture_of_a_carrier": {"charge_before": -1, "captures": "hole", "zero_phonon_line_eV": 0.63, "relaxation_energy_eV": 0.27, "mean_phonon_energy_meV": 12, "huang_rhys_factor": 21.9, "classical_barrier_to_nonradiative_capture_eV": 0.12, "emission_peak_if_radiative_eV": 0.37, "emission_width_at_300_K_eV": 0.28}}, "ground_state": {"method": "r²SCAN+rVV10", "program": "our DFT code", "energy_above_hull_meV_per_atom": 0, "magnetic_order": "none"}, "notes_on_the_results": {"notes": ["Aligned by the mean electrostatic potential, HSE06's valence-band top lies 0.09 eV below r²SCAN+rVV10's, and its conduction-band bottom 0.19 eV above r²SCAN+rVV10's, whose gap is 0.94 eV with the supercell's settings. Unless it is said below, a deep level stays put while those edges move, so its depth changes by that edge's shift.", "At a charge of 0, its 3 nearest As (at first 2.48 Å away) move by up to 0.7 Å outwards and 0.9 Å inwards, and its nearest Ge (at first 2.56 Å away) moves about 0.75 Å inwards, and 4 atoms have between them formed 2 As–Ge bonds of 2.61 to 2.67 Å. At a charge of −1, with one unpaired electron and 50% of the atoms' spin on two As, its 3 nearest As (at first 2.48 Å away) move by up to 0.4 Å outwards and 0.9 Å inwards, and its nearest Ge (at first 2.56 Å away) moves about 0.65 Å inwards, and one As and one Ge have formed a bond of 2.69 Å. At a charge of +1, with one unpaired electron and 44% of the atoms' spin on one Ge, one Ge atom nearby moves 2.8 Å, into the empty site (so that the vacancy is then on that atom's site), and then has 4 As at 2.44 to 2.53 Å, and 6 atoms have between them formed 3 As–Ge bonds of 2.44 to 2.50 Å and 1 As–As bond of 2.45 Å. At a charge of −2, its 3 nearest As (at first 2.48 Å away) move by up to 0.2 Å outwards and 0.9 Å inwards, and its nearest Ge (at first 2.56 Å away) moves about 0.65 Å inwards, and one As and one Ge have formed a bond of 2.67 Å.", "At a charge of −1 the defect can capture a hole from the valence-band top, which frees 0.63 eV. The atoms then move, by 6.6 amu^½ Å in mass-weighted distance, and give 0.27 eV to phonons, so the emission peaks at 0.37 eV. By the forces that set off that motion, the phonons' mean energy is 12 meV, and so the Huang–Rhys factor is 22. That makes the band 0.14 eV wide at half its height in the cold, and 0.28 eV at 300 K. The two states' parabolas cross 0.12 eV up, which is the classical barrier to capture without light. Any error in HSE06's gap passes into these energies. Stiff modes rule the phonons' mean energy, so the Huang–Rhys factor is a lower bound. In our tests in GaN, this method's emission peaks were 0.15 to 0.9 eV too low.", "These further numbers aren't settled. A state at a charge of +2 isn't counted, since a carrier is too loosely held for this method to be trusted on its energy. If it is counted, then by r²SCAN+rVV10's own states, at +2, +1, 0, −1 and −2, (+2/+1) lies 0.02 eV above the valence-band top. A carrier in a wide orbital is counted from its band edge there, and moves with it from r²SCAN to HSE06. The energy of so spread a hole depends on the cell. At its one k-point, the perfect crystal's highest filled level lies 0.07 eV below the valence-band top.", "Two or more of the vacancy's holes can bond the anions around it in many ways, and the search began from few of those. In our tests on cations' vacancies a wider one lowered some states by over 1 eV, and changed the stable charges of 25 of 38, mostly by adding a positive one low in the gap. So at the charges that hold that many holes the energy may be too high, and a stable charge or a level may be missing or wrong. A separate search, for the crystal's doping limits, found this defect lower, with a formation energy at the valence-band top of 1.96 eV at a charge of −1 and 2.69 eV at −2, though perhaps on another site. So a stable charge or a level may be missing or wrong here.", "The charge −1 is stable by only 0.06 eV, which is within this method's error, so it may not be stable at all. At a charge of +1 the vacancy has moved from the site that is named to a neighbouring one, which may be of another kind. Only the nearest neighbours are listed, so longer bonds may be left out.", "The remaining notes are on the crystal's structure and ground state.", "At its size, the gap in r²SCAN+rVV10 is typically 20 to 40% too narrow, by our tests, and can be under half the real one."], "on_the_method": {"known_error": "This sort of defect wasn't checked systematically, but donors' levels deeper than 0.1 eV were 0.4 eV from measured ones on average, and anion vacancies' 0.6 eV; formation energies were 0.5 eV off for Schottky and Frenkel pairs, nearly all in halides, and a like calculation of neutral oxygen vacancies was 0.8 eV off."}}, "run_times": {"this_property": ["Our DFT code, r²SCAN single point (28 atoms, 12 k-points): 31 s on 4 vCPUs (Intel Xeon Platinum 8488C).", "Our DFT code, r²SCAN single point (28 atoms, 72 k-points): 12 s on 16 vCPUs (AMD EPYC).", "Our DFT code, r²SCAN single point with band energies, 2 runs (28 atoms): 16 s (32 k-points, bands at 4 k-points) and 25 s (12 k-points, bands at 46 k-points) on 16 vCPUs (AMD EPYC).", "Our DFT code, r²SCAN single point with band energies, 2 runs (28 atoms, 12 k-points): 27 s (bands at 15 k-points) and 34 s (bands at 7 k-points) on 4 vCPUs (Intel Xeon 6975P-C).", "Our DFT code, HSE06 single point with band energies (28 atoms, 18 k-points, bands at 4 k-points): 6.1 min on 32 vCPUs (AMD EPYC).", "Our DFT code, r²SCAN DFPT Γ-point phonons, permittivity and Born charges with their ground state (28 atoms, 32 k-points, 216-point k-mesh for the density and further k-points of its own for the field's response): 5.0 min on 32 vCPUs (AMD EPYC).", "pydefect, finite-size charge corrections, 17 runs: 2 to 5 s each on 4 vCPUs, summing to 48 s.", "Its runs, timed or not, include those on the perfect crystal, and any on an element, but not those behind its hull of competing phases."]}}